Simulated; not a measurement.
{"material": "amorphous Sn₆₈In₁₆Zn₁₆ oxide", "nominal_atomic_percent": {"In": 5.8, "O": 63.77, "Sn": 24.64, "Zn": 5.8}, "how_its_cells_were_made": "The learned potential PET-MAD-S 1.6 cooled 6 melts of about 102 atoms (starting temperature 3300 to 3700 K) at 73 to 81 K/ps, with its pressure corrected to DFT's, to 45% of their starting temperature, and then to 300 K in a few ps. VASP, in r²SCAN+rVV10 without spin, then relaxed each glass's atoms and volume at 0 K. Springs kept the hot anions from pairing. So fast a quench leaves more disorder than a real glass has, and the composition may really crystallise or unmix.", "cell": "Number 3 of 6. One cell's values scatter about the glass's.", "atoms_in_the_cell": {"In": 6, "O": 65, "Sn": 25, "Zn": 6}, "structure": {"method": "A learned potential's quench, last relaxed in r²SCAN+rVV10 by our DFT code.", "cubic_cell_side_angstrom": 10.956, "positions_angstrom": {"In": [[9.89, 8.51, 5.67], [1.46, 3.58, 6.7], [2.56, 10.85, 9.57], [1.85, 7.93, 8.47], [1.31, 9.15, 2.99], [10.28, 1.45, 4.99]], "O": [[5.8, 5.98, 6.16], [6.58, 2.26, 8.42], [3.0, 10.05, 2.09], [8.41, 6.86, 9.21], [8.81, 8.6, 0.72], [0.65, 6.56, 9.83], [9.73, 2.18, 0.91], [1.0, 0.34, 8.19], [6.08, 8.04, 10.56], [1.24, 1.76, 5.78], [3.81, 7.21, 8.47], [10.86, 4.92, 7.2], [2.86, 6.28, 6.07], [2.73, 2.2, 2.82], [6.56, 8.31, 7.77], [5.09, 5.57, 3.6], [10.91, 3.72, 4.94], [3.24, 5.06, 10.19], [5.88, 8.64, 2.74], [1.14, 2.99, 8.92], [3.0, 7.83, 3.48], [0.44, 7.31, 1.43], [0.11, 7.81, 7.43], [3.98, 1.62, 8.87], [0.09, 2.06, 3.03], [1.97, 1.32, 0.13], [8.05, 7.03, 2.74], [2.15, 5.34, 2.56], [0.2, 10.22, 1.5], [8.6, 9.82, 7.28], [7.43, 10.67, 10.09], [3.25, 3.88, 7.75], [1.14, 3.96, 0.49], [4.35, 10.81, 10.83], [10.82, 10.44, 5.92], [10.65, 6.52, 4.69], [6.6, 0.78, 5.6], [2.71, 3.96, 4.71], [10.45, 4.75, 2.42], [5.24, 3.26, 5.77], [8.02, 4.44, 7.0], [9.47, 1.57, 9.41], [4.16, 2.74, 0.56], [5.55, 5.5, 0.88], [8.02, 9.19, 4.75], [8.24, 4.65, 4.2], [5.61, 10.76, 7.91], [3.7, 1.11, 5.89], [7.76, 10.94, 2.23], [9.39, 1.73, 6.88], [9.79, 9.48, 9.46], [1.55, 9.14, 10.15], [6.62, 1.94, 0.24], [9.4, 4.32, 9.4], [5.71, 5.47, 8.81], [8.83, 6.78, 6.57], [10.2, 8.69, 3.43], [5.08, 9.19, 5.54], [3.23, 7.3, 0.48], [7.79, 4.14, 1.43], [2.35, 10.03, 4.63], [8.55, 1.92, 3.94], [5.75, 2.93, 3.14], [2.89, 9.69, 7.68], [4.82, 0.55, 3.25]], "Sn": [[10.66, 3.09, 10.31], [3.59, 0.9, 1.47], [5.92, 3.57, 1.22], [9.56, 5.07, 5.62], [4.25, 9.49, 3.7], [4.23, 5.51, 7.31], [9.03, 3.34, 2.68], [10.17, 6.27, 8.46], [6.88, 9.85, 6.27], [1.93, 10.93, 6.32], [1.23, 3.67, 3.23], [5.78, 0.78, 9.78], [7.14, 6.34, 7.61], [10.77, 8.87, 0.14], [4.75, 6.59, 10.34], [2.92, 3.13, 9.85], [8.45, 2.91, 8.18], [7.77, 8.73, 9.82], [10.0, 0.05, 8.01], [5.3, 1.62, 6.95], [7.92, 9.05, 2.7], [1.83, 5.91, 0.54], [4.09, 2.37, 4.29], [3.28, 6.0, 4.15], [10.0, 6.69, 2.82]], "Zn": [[0.42, 1.11, 1.41], [6.82, 1.07, 3.61], [8.26, 0.85, 0.55], [6.05, 6.71, 2.35], [4.61, 8.83, 7.46], [6.37, 4.57, 4.73]]}}, "density": {"method": "The volume that VASP's r²SCAN+rVV10 gave after the learned potential's quench.", "known_error": "It was 4% from the measured density (root mean square) in 45 oxide glasses and dense films.", "g_per_cm3": 6.43}, "thermal_conductivity": {"method": "Calculated by the harmonic theory of Allen and Feldman, in r²SCAN+rVV10 without spin, by our plane-wave PAW DFT code. That relaxed the cell's atoms again at its volume, to 0.003 eV/Å, and found its force constants by perturbation theory, at 500 eV and Γ. They were interpolated to 4×4×4 wavevectors, with the long-ranged forces of the Born charges. A mode's diffusivity sums its couplings to the others by the heat flux, and we gave that sum's delta function a Gaussian's standard deviation of 1 meV, which is four spacings of the lower half of the modes. The modes have Bose–Einstein statistics, and the structure is frozen at every temperature. Anharmonicity, the long free paths of sound waves, any electrons' heat and a film's interfaces are left out.", "known_error": "It usually reads low, and it failed its check on films. For about 55 bulk oxide glasses at room temperature, it gave a median 0.8 of the measured value, and 0.65 to 1.1 for eight in ten. About a quarter of those were measured as diffusivities, which we multiplied by our own heat capacities. For 19 oxide and nitride films the median was 0.8 too, but that range was 0.5 to 1.6, and it predicted the changes between one laboratory's films no better than assuming none. In–Zn and In–Ga–Zn oxides read 0.45 to 0.75, and no oxide of Hf or Zr could be checked. Other temperatures are nearly unchecked, and the cold values can be much lower still, as Si₃N₄'s was at 100 K.", "at_300_k_w_per_m_k": 0.818, "along_x_y_and_z_at_300_k_w_per_m_k": [0.868, 0.755, 0.831], "by_temperature_w_per_m_k": {"100 K": 0.452, "150 K": 0.599, "200 K": 0.699, "250 K": 0.769, "300 K": 0.818, "400 K": 0.877, "500 K": 0.91, "600 K": 0.93}}, "dielectric_response": {"method": "Perturbation theory in r²SCAN+rVV10 by our DFT code, on a shifted 2×2×2 mesh, with the ions' part from the harmonic modes at Γ. One soft mode can dominate that part in a cell.", "known_error": "These weren't themselves checked against measurements. In 356 oxide cells both constants were a median 2% above those of a method in VASP, whose static constant erred by about 25% against measured oxides. That one was 1.6 to 1.8 times too high for five of nine films with much La or Zr, and only 0.4 to 0.6 of the four highest measured constants, those of Nb₂O₅, SrTa₂O₆, LaLuO₃ and a bismuth borate.", "electronic_dielectric_constant": 4.3, "static_dielectric_constant": 15.2, "mean_born_charges_e": {"In": 3.36, "O": -2.07, "Sn": 4.03, "Zn": 2.28}}, "run_times": ["r²SCAN+rVV10 relaxation, perturbation theory with a field and Allen–Feldman sums in our DFT code (102 atoms): 770 s on 16 vCPUs (AMD EPYC)."]}